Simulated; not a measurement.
{"formula": "Ag2In2SiS6", "space_group": "Cc", "property": "Raman spectrum", "method": {"name": "harmonic modes at Γ, from force constants, Born charges and Raman tensors by perturbation theory in r²SCAN, with Placzek's formula for a powder's areas at 532 nm and 300 K, off resonance", "program": "The DFT code, with our own scripts for the modes, their symmetries and their areas", "known_error": "In our tests on 40 insulators, half of 110 measured Raman lines were met within 1.4%, and nine in ten within 7%; the line of largest area was the one that is measured strongest in 8 of 10 crystals (whose spectra we took from memory), and no efficiency was set against a measured one."}, "notes": ["Strongest means of largest area. Widths aren't calculated, and a narrow line may stand taller.", "Only a few kinds of bond are examined in naming a mode's motion, so it may also stretch others.", "Stability away from Γ wasn't calculated.", "The remaining notes are on the crystal's structure and ground state.", "r²SCAN puts Cu's and Ag's filled d levels too high, so such a compound's gap is typically 0.6 to 1.1 eV too narrow, and can close."], "caution": "Some of these results are doubtful; see the notes after them.", "values": {"lines_allowed_by_symmetry": 63, "strongest_line_cm-1": 301, "strongest_line_percent_of_area": 13, "strongest_line_efficiency_1e-9_per_cm_per_sr": 730, "total_efficiency_1e-9_per_cm_per_sr": 5600, "lines": [{"frequency_cm-1": 33, "symmetry": "A″", "area_percent_of_strongest": null, "kinetic_energy_and_motion": "Ag 83%"}, {"frequency_cm-1": 34, "symmetry": "A′", "area_percent_of_strongest": null, "kinetic_energy_and_motion": "Ag 88%"}, {"frequency_cm-1": 37, "symmetry": "A″", "area_percent_of_strongest": null, "kinetic_energy_and_motion": "Ag 76%"}, {"frequency_cm-1": 41, "symmetry": "A′", "area_percent_of_strongest": null, "kinetic_energy_and_motion": "Ag 79%"}, {"frequency_cm-1": 47, "symmetry": "A′", "area_percent_of_strongest": null, "kinetic_energy_and_motion": "Ag 56%, In 30%"}, {"frequency_cm-1": 49, "symmetry": "A″", "area_percent_of_strongest": null, "kinetic_energy_and_motion": "Ag 78%"}, {"frequency_cm-1": 51, "symmetry": "A″", "area_percent_of_strongest": 2, "kinetic_energy_and_motion": "Ag 78%"}, {"frequency_cm-1": 52, "symmetry": "A′", "area_percent_of_strongest": 2, "kinetic_energy_and_motion": "Ag 45%, In 37%, S 17%"}, {"frequency_cm-1": 54, "symmetry": "A″", "area_percent_of_strongest": 1, "kinetic_energy_and_motion": "Ag 66%, In 22%"}, {"frequency_cm-1": 58, "symmetry": "A″", "area_percent_of_strongest": 3, "kinetic_energy_and_motion": "In 58%, Ag 22%, S 19%"}, {"frequency_cm-1": 59, "symmetry": "A′", "area_percent_of_strongest": 7, "kinetic_energy_and_motion": "Ag 51%, In 33%"}, {"frequency_cm-1": 60, "symmetry": "A′", "area_percent_of_strongest": 3, "kinetic_energy_and_motion": "In 44%, Ag 42%"}, {"frequency_cm-1": 65, "symmetry": "A″", "area_percent_of_strongest": "<1", "kinetic_energy_and_motion": "In 56%, S 25%"}, {"frequency_cm-1": 69, "symmetry": "A′", "area_percent_of_strongest": 10, "kinetic_energy_and_motion": "Ag 40%, In 35%, S 25%"}, {"frequency_cm-1": 73, "symmetry": "A″", "area_percent_of_strongest": 5, "kinetic_energy_and_motion": "In 62%, Ag 19%, S 18%"}, {"frequency_cm-1": 80, "symmetry": "A′", "area_percent_of_strongest": 6, "kinetic_energy_and_motion": "In 48%, Ag 35%"}, {"frequency_cm-1": 81, "symmetry": "A″", "area_percent_of_strongest": 2, "kinetic_energy_and_motion": "In 45%, Ag 33%, S 19%"}, {"frequency_cm-1": 86, "symmetry": "A′", "area_percent_of_strongest": 28, "kinetic_energy_and_motion": "In 57%, S 27%"}, {"frequency_cm-1": 98, "symmetry": "A″", "area_percent_of_strongest": "<1", "kinetic_energy_and_motion": "In 38%, S 36%, Ag 19%"}, {"frequency_cm-1": 105, "symmetry": "A′", "area_percent_of_strongest": 14, "kinetic_energy_and_motion": "S 57%, In 26%"}, {"frequency_cm-1": 105, "symmetry": "A″", "area_percent_of_strongest": 3, "kinetic_energy_and_motion": "In 48%, S 40%"}, {"frequency_cm-1": 114, "symmetry": "A″", "area_percent_of_strongest": 5, "kinetic_energy_and_motion": "S 40%, In 33%, Ag 26%"}, {"frequency_cm-1": 119, "symmetry": "A′", "area_percent_of_strongest": 28, "kinetic_energy_and_motion": "S 47%, In 25%, Ag 23%; stretches Ag–S"}, {"frequency_cm-1": 124, "symmetry": "A′", "area_percent_of_strongest": 16, "kinetic_energy_and_motion": "S 50%, In 22%"}, {"frequency_cm-1": 132, "symmetry": "A″", "area_percent_of_strongest": 10, "kinetic_energy_and_motion": "S 54%, In 21%, Si 16%"}, {"frequency_cm-1": 135, "symmetry": "A′", "area_percent_of_strongest": 11, "kinetic_energy_and_motion": "S 52%, In 26%; stretches Ag–S"}, {"frequency_cm-1": 154, "symmetry": "A″", "area_percent_of_strongest": 16, "kinetic_energy_and_motion": "S 77%; stretches Ag–S"}, {"frequency_cm-1": 160, "symmetry": "A′", "area_percent_of_strongest": 15, "kinetic_energy_and_motion": "S 71%, In 19%"}, {"frequency_cm-1": 169, "symmetry": "A″", "area_percent_of_strongest": 16, "kinetic_energy_and_motion": "S 70%, Si 19%"}, {"frequency_cm-1": 178, "symmetry": "A″", "area_percent_of_strongest": 3, "kinetic_energy_and_motion": "S 84%; stretches Ag–S"}, {"frequency_cm-1": 181, "symmetry": "A′", "area_percent_of_strongest": 35, "kinetic_energy_and_motion": "S 80%; stretches Ag–S"}, {"frequency_cm-1": 199, "symmetry": "A′", "area_percent_of_strongest": 39, "kinetic_energy_and_motion": "S 91%; stretches Ag–S"}, {"frequency_cm-1": 204, "symmetry": "A″", "area_percent_of_strongest": 7, "kinetic_energy_and_motion": "S 89%; stretches Ag–S"}, {"frequency_cm-1": 208, "symmetry": "A′", "area_percent_of_strongest": 17, "kinetic_energy_and_motion": "S 76%, Si 16%; bends SiS₄ groups"}, {"frequency_cm-1": 212, "symmetry": "A″", "area_percent_of_strongest": "<1", "kinetic_energy_and_motion": "S 70%, Si 18%"}, {"frequency_cm-1": 224, "symmetry": "A′", "area_percent_of_strongest": 6, "kinetic_energy_and_motion": "S 88%; stretches Ag–S"}, {"frequency_cm-1": 225, "symmetry": "A″", "area_percent_of_strongest": 8, "kinetic_energy_and_motion": "S 89%; stretches Ag–S"}, {"frequency_cm-1": 243, "symmetry": "A″", "area_percent_of_strongest": 1, "kinetic_energy_and_motion": "S 76%, Si 16%; bends SiS₄ groups"}, {"frequency_cm-1": 244, "symmetry": "A′", "area_percent_of_strongest": 10, "kinetic_energy_and_motion": "S 75%; bends SiS₄ groups"}, {"frequency_cm-1": 266, "symmetry": "A′", "area_percent_of_strongest": 19, "kinetic_energy_and_motion": "S 89%; stretches In–S"}, {"frequency_cm-1": 268, "symmetry": "A″", "area_percent_of_strongest": 6, "kinetic_energy_and_motion": "S 87%; stretches In–S"}, {"frequency_cm-1": 282, "symmetry": "A′", "area_percent_of_strongest": 80, "kinetic_energy_and_motion": "S 87%; stretches In–S"}, {"frequency_cm-1": 283, "symmetry": "A″", "area_percent_of_strongest": 27, "kinetic_energy_and_motion": "S 91%; stretches In–S"}, {"frequency_cm-1": 287, "symmetry": "A′", "area_percent_of_strongest": 13, "kinetic_energy_and_motion": "S 84%, In 15%; stretches In–S"}, {"frequency_cm-1": 293, "symmetry": "A″", "area_percent_of_strongest": 2, "kinetic_energy_and_motion": "S 85%; stretches In–S"}, {"frequency_cm-1": 293, "symmetry": "A′", "area_percent_of_strongest": 14, "kinetic_energy_and_motion": "S 94%; stretches In–S"}, {"frequency_cm-1": 297, "symmetry": "A″", "area_percent_of_strongest": 10, "kinetic_energy_and_motion": "S 93%; stretches In–S"}, {"frequency_cm-1": 301, "symmetry": "A′", "area_percent_of_strongest": 100, "kinetic_energy_and_motion": "S 92%; stretches In–S"}, {"frequency_cm-1": 302, "symmetry": "A″", "area_percent_of_strongest": 28, "kinetic_energy_and_motion": "S 87%; stretches In–S"}, {"frequency_cm-1": 309, "symmetry": "A′", "area_percent_of_strongest": 42, "kinetic_energy_and_motion": "S 86%; stretches In–S"}, {"frequency_cm-1": 314, "symmetry": "A″", "area_percent_of_strongest": 7, "kinetic_energy_and_motion": "S 84%, In 15%; stretches In–S"}, {"frequency_cm-1": 318, "symmetry": "A″", "area_percent_of_strongest": 3, "kinetic_energy_and_motion": "S 86%; stretches In–S"}, {"frequency_cm-1": 320, "symmetry": "A′", "area_percent_of_strongest": 56, "kinetic_energy_and_motion": "S 86%; bends SiS₄ groups"}, {"frequency_cm-1": 325, "symmetry": "A′", "area_percent_of_strongest": 11, "kinetic_energy_and_motion": "S 87%; bends SiS₄ groups"}, {"frequency_cm-1": 326, "symmetry": "A″", "area_percent_of_strongest": 2, "kinetic_energy_and_motion": "S 86%; bends SiS₄ groups"}, {"frequency_cm-1": 403, "symmetry": "A″", "area_percent_of_strongest": 4, "kinetic_energy_and_motion": "S 99%; stretches Si–S symmetrically"}, {"frequency_cm-1": 413, "symmetry": "A′", "area_percent_of_strongest": 14, "kinetic_energy_and_motion": "S 100%; stretches Si–S symmetrically"}, {"frequency_cm-1": 508, "symmetry": "A′", "area_percent_of_strongest": "<1", "kinetic_energy_and_motion": "Si 64%, S 36%; stretches Si–S antisymmetrically"}, {"frequency_cm-1": 509, "symmetry": "A″", "area_percent_of_strongest": "<1", "kinetic_energy_and_motion": "Si 64%, S 35%; stretches Si–S antisymmetrically"}, {"frequency_cm-1": 524, "symmetry": "A′", "area_percent_of_strongest": "<1", "kinetic_energy_and_motion": "Si 64%, S 36%; stretches Si–S antisymmetrically"}, {"frequency_cm-1": 547, "symmetry": "A″", "area_percent_of_strongest": 3, "kinetic_energy_and_motion": "Si 60%, S 40%; stretches Si–S antisymmetrically"}, {"frequency_cm-1": 551, "symmetry": "A″", "area_percent_of_strongest": "<1", "kinetic_energy_and_motion": "Si 64%, S 36%; stretches Si–S antisymmetrically"}, {"frequency_cm-1": 554, "symmetry": "A′", "area_percent_of_strongest": "<1", "kinetic_energy_and_motion": "Si 65%, S 35%; stretches Si–S antisymmetrically"}], "optical_modes_by_where_symmetry_allows_them": {"Raman and infrared": "31A′ + 32A″"}, "mean_electronic_permittivity": 5.85}, "structure": {"cell": {"a": 12.247, "b": 7.209, "c": 12.225, "beta": 109.39}, "sites": [["Ag", "4a", 0, 0.0871, 0], ["Ag", "4a", 0.1998, 0.2908, 0.6515], ["In", "4a", 0.019, 0.4055, 0.3023], ["In", "4a", 0.3388, 0.0616, 0.0001], ["Si", "4a", 0.2722, 0.2327, 0.2445], ["S", "4a", 0.0087, 0.2633, 0.4838], ["S", "4a", 0.2021, 0.2564, 0.0613], ["S", "4a", 0.2011, 0.003, 0.7994], ["S", "4a", 0.2231, 0.474, 0.3183], ["S", "4a", 0.393, 0.2293, 0.6156], ["S", "4a", 0.4551, 0.2401, 0.2957]], "relaxed_in": "r²SCAN", "starting_structure": "a calculated one from the Materials Project"}, "ground_state": {"method": "r²SCAN", "program": "dft", "energy_above_hull_meV_per_atom": 0, "magnetic_order": "none"}, "notes_on_the_results": {"notes": ["Its lines under 50 cm⁻¹ aren't counted among the strongest, in the shares or in the efficiencies. They lie close to the laser's own line, and their areas go nearly as the inverse square of an unsure frequency. As calculated, and in percent of the strongest line above 50 cm⁻¹, those areas are 15 at 33, 7 at 34, 2 at 37, 15 at 41, 12 at 47 and 1 at 49 cm⁻¹.", "The line at 282 cm⁻¹ is 80% as strong as the strongest, so the calculation's error could make them change places.", "A spectrum might not resolve the strongest and the line at 302.5 cm⁻¹. As one line, they would have an efficiency of 935 × 10⁻⁹ per cm and steradian, but only vibrations that symmetry makes equal count as one line here.", "In the vibration at 301 cm⁻¹, with the largest move of an atom taken as 0.1 Å, the first-order changes of length include −0.02 to +0.11 Å for In–S (2.48 to 2.53 Å long, and changing most at 2.50) and −0.06 to +0.02 Å for Ag–S (2.54 to 2.75 Å long, and changing most at 2.56).", "For the three strongest lines above 50 cm⁻¹, the sites with at least 15% of the kinetic energy are: S1 (54%) and S5 (21%) in the A′ line at 301 cm⁻¹; S5 (42%) and S3 (33%) in the A′ line at 282 cm⁻¹; S2 (60%) in the A′ line at 320 cm⁻¹. An element's sites are numbered in the structure's order.", "With a least direct gap of only 1.45 eV in r²SCAN, the Raman strengths are rough, and in our test a gap of 1.2 eV gave ZnO the wrong strongest line. They grow fast as a gap narrows, so any error in the gap shows in them, and a laser of 2.33 eV that is near the real gap, or above it, gives other strengths, by resonance.", "Polar modes are given at their transverse frequencies, with only the Raman area that is scattered within about 15 cm⁻¹ of those. Their longitudinal and oblique waves scatter at other frequencies, up to 562 cm⁻¹, and are left out of the lines, the total and the shares."]}, "run_times": {"this_property": ["r²SCAN DFPT Γ-point phonons, permittivity and Born charges with their ground state (22 atoms, 63 k-points, further k-points of its own for the field's response): 4.5 min on 16 vCPUs (AMD EPYC).", "r²SCAN DFPT Raman tensors and χ⁽²⁾ with their ground state (22 atoms, 32 k-points, 196-point k-mesh for the density and further k-points of its own for the field's response): 14 min on 16 vCPUs (AMD EPYC).", "Together these used 4.9 vCPU-hours."]}}